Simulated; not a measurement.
{"formula": "VRh4Pt2", "space_group": "C2/m", "property": "electric field gradients and quadrupole couplings", "method": {"name": "r²SCAN", "program": "dft", "known_error": "These runs use's own PAW data, which differ from the ground state's."}, "notes": ["The gradients are for atoms at rest. Vzz is the tensor's principal value of largest size. A coupling is the size of eQVzz/h, for the isotope's tabulated quadrupole moment Q (Stone, IAEA, INDC(NDS)-0833, 2021). A site's number counts its element's sites in the structure's order.", "Spin–orbit coupling is left out, which can move the gradients at and beside Pt. In our tests it moved some heavy elements' by next to nothing, and Bi's in Bi₂Se₃ by over half.", "We haven't compared a gradient at Pt with measurement, so the known error doesn't cover it."], "caution": "Some of these results are doubtful; see the notes after them.", "values": {"sites": {"V": {"Vzz_1e21_V_per_m2": -0.85, "asymmetry": 0.9, "isotope": "51V", "quadrupole_coupling_size_MHz": 1.07, "highest_NQR_line_MHz": 0.209}, "Rh1": {"Vzz_1e21_V_per_m2": 1.67, "asymmetry": 0.74}, "Rh2": {"Vzz_1e21_V_per_m2": -0.94, "asymmetry": 0.96}, "Pt": {"Vzz_1e21_V_per_m2": 2.04, "asymmetry": 0.09, "Vzz_axis": "at 48° to its shortest bond (to Rh)"}}}, "structure": {"cell": {"a": 8.574, "b": 3.83, "c": 6.029, "beta": 97.96}, "sites": [["V", "2a", 0, 0, 0], ["Rh", "4i", 0.1409, 0, 0.4178], ["Rh", "4i", 0.4329, 0, 0.2887], ["Pt", "4i", 0.2884, 0, 0.8609]], "relaxed_in": "r²SCAN", "starting_structure": "a calculated one from the Alexandria database"}, "ground_state": {"method": "r²SCAN", "program": "dft", "energy_above_hull_meV_per_atom": 39, "magnetic_order": "none"}, "notes_on_the_results": {"notes": ["By Löwdin's projections in the DFT code, Pt's d orbitals hold 8.85 electrons, and dxy + dx²−y² − (dxz + dyz)/2 − dz² is −0.05, with z along the axis of Vzz. These counts move charge from anions to cations, so they compare only between sites with like neighbours, and to about 0.03 electron. A positive imbalance makes Vzz more positive, but uneven p orbitals, which aren't counted, often outweigh it.", "The gradient at Pt is what is left of large parts that cancel.", "At V, Rh1 and Rh2, a coarser mesh of k-points may change the gradient by up to a quarter, or by 0.04 × 10²¹ V/m² where it is small.", "Where the asymmetry is near 1, Vzz's sign and axis say little."]}, "run_times": {"this_property": ["r²SCAN single point with electric field gradients (7 atoms, 4,200 k-points): 67 s on 16 vCPUs (Intel Xeon).", "r²SCAN single point with electric field gradients on a coarser k-mesh as a check (7 atoms, 1,944 k-points): 1.9 min on 4 vCPUs (Intel Xeon).", "r²SCAN single point (7 atoms, 972 k-points): 20 s on 16 vCPUs (AMD EPYC).", "Together these used 31 vCPU-minutes."]}}